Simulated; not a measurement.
{"formula": "SrVO3Cl", "space_group": "Pnma", "property": "phonon spectrum", "method": {"name": "harmonic phonons by finite displacements in r²SCAN", "program": "The DFT code for the forces and phonopy 4.13 for the interpolation, with our own scripts for the force constants and sums", "known_error": "In our tests of r²SCAN on insulators without moments, the highest optical frequency at Γ, without any longitudinal shift, was typically 1.3% from the measured one (91 crystals) and the entropy at 298 K 1.2% (62), with nine in ten within about 6 and 4%, but one soft polar mode was 30% too low."}, "notes": ["The force constants are from frozen waves at 8 distinct wavevectors, on a superlattice that is at least 10 Å across.", "The LO–TO splitting is from Born charges and ε∞ found by perturbation theory with r²SCAN.", "The optical frequencies at Γ are without the shift of the longitudinal modes.", "The sums over the modes are given whether or not the crystal survives to each temperature, and leave out anharmonicity and thermal expansion.", "An instability between the calculated wavevectors could be missed, as could a weak one to a uniform strain.", "The Debye temperature is that of a Debye spectrum with the same mean frequency, and can lie far from the usual one, which rests on the sound waves.", "The dispersion's lines are in the reciprocal axes of the conventional cell, and run from Γ up to the wave that doubles the primitive cell. A point with * is interpolated, which is least sure for the lowest branches, and can make a real mode imaginary. At ζ = 0 the longitudinal modes have their shift for that direction.", "Wavevectors q are in the reciprocal axes of the conventional cell.", "The remaining notes are on the crystal's structure and ground state.", "In our tests on thirteen oxides of pentavalent V, the gap in r²SCAN was from 13% narrower than the measured one to 30% wider, and more often wider."], "structure": {"cell": {"a": 10.11, "b": 5.254, "c": 6.965}, "sites": [["Sr", "4c", 0.1921, 0.25, 0.0967], ["V", "4c", 0.0416, 0.25, 0.5544], ["O", "4c", 0.1409, 0.25, 0.7346], ["O", "8d", 0.0996, 0.5075, 0.4047], ["Cl", "4c", 0.393, 0.25, 0.4321]], "relaxed_in": "r²SCAN", "starting_structure": "a calculated one from the Materials Project"}, "values": {"has_imaginary_modes": false, "highest_frequency_cm-1": 1041, "optical_frequencies_at_gamma_cm-1": [39, 70, 73, 75, 80, 91, 94, 94, 99, 101, 118, 126, 127, 134, 134, 137, 140, 140, 143, 146, 146, 147, 155, 157, 160, 174, 177, 178, 186, 200, 200, 202, 205, 213, 220, 260, 263, 265, 269, 272, 273, 287, 289, 368, 380, 382, 382, 405, 405, 416, 427, 494, 494, 521, 524, 540, 543, 604, 630, 689, 691, 698, 705, 757, 765, 995, 1006, 1013, 1028], "highest_longitudinal_frequency_at_gamma_cm-1": 1041, "frequencies_at_zone_boundary_cm-1": {"q = (1/2, 0, 0)": [27, 27, 40, 40, 74, 74, 80, 80, 92, 92, 94, 94, 103, 103, 129, 129, 129, 129, 142, 142, 142, 142, 150, 150, 151, 151, 155, 155, 184, 184, 201, 201, 201, 201, 207, 207, 217, 217, 261, 261, 268, 268, 272, 272, 288, 288, 375, 375, 381, 381, 405, 405, 422, 422, 494, 494, 522, 522, 542, 542, 638, 638, 690, 690, 702, 702, 761, 761, 1008, 1008, 1023, 1023], "q = (0, 0, 1/2)": [52, 52, 59, 59, 69, 69, 80, 80, 101, 101, 106, 106, 111, 111, 120, 120, 130, 130, 136, 136, 137, 137, 151, 151, 162, 162, 169, 169, 176, 176, 183, 183, 184, 184, 208, 208, 229, 229, 261, 261, 268, 268, 268, 268, 288, 288, 373, 373, 381, 381, 405, 405, 422, 422, 494, 494, 522, 522, 542, 542, 620, 620, 690, 690, 705, 705, 770, 770, 1010, 1010, 1032, 1032], "q = (1/2, 0, 1/2)": [53, 53, 68, 68, 73, 73, 81, 81, 86, 86, 110, 110, 115, 115, 124, 124, 128, 128, 131, 131, 136, 136, 148, 148, 159, 159, 162, 162, 182, 182, 183, 183, 189, 189, 211, 211, 228, 228, 262, 262, 267, 267, 268, 268, 288, 288, 372, 372, 381, 381, 405, 405, 421, 421, 494, 494, 522, 522, 542, 542, 620, 620, 690, 690, 705, 705, 769, 769, 1013, 1013, 1028, 1028], "q = (0, 1/2, 1/2)": [59, 59, 77, 77, 91, 91, 103, 103, 106, 106, 109, 109, 115, 115, 119, 119, 132, 132, 136, 136, 143, 143, 146, 146, 166, 166, 167, 167, 198, 198, 201, 201, 220, 220, 224, 224, 255, 255, 255, 255, 300, 300, 301, 301, 334, 334, 336, 336, 415, 415, 417, 417, 496, 496, 497, 497, 532, 532, 539, 539, 682, 682, 689, 689, 706, 706, 730, 730, 1001, 1001, 1008, 1008], "q = (0, 1/2, 0)": [61, 61, 66, 66, 73, 73, 85, 85, 104, 104, 109, 109, 120, 120, 123, 123, 139, 139, 142, 142, 149, 149, 152, 152, 171, 171, 171, 171, 201, 201, 203, 203, 210, 210, 212, 212, 251, 251, 255, 255, 300, 300, 301, 301, 336, 336, 343, 343, 415, 415, 420, 420, 496, 496, 497, 497, 532, 532, 537, 537, 684, 684, 686, 686, 706, 706, 744, 744, 999, 999, 1006, 1006], "q = (1/2, 1/2, 0)": [68, 68, 68, 68, 83, 83, 83, 83, 98, 98, 98, 98, 123, 123, 123, 123, 138, 138, 138, 138, 152, 152, 152, 152, 173, 173, 173, 173, 202, 202, 202, 202, 212, 212, 212, 212, 253, 253, 253, 253, 301, 301, 301, 301, 339, 339, 339, 339, 417, 417, 417, 417, 496, 496, 496, 496, 535, 535, 535, 535, 685, 685, 685, 685, 724, 724, 724, 724, 1003, 1003, 1003, 1003], "q = (1/2, 1/2, 1/2)": [74, 74, 74, 74, 92, 92, 92, 92, 108, 108, 108, 108, 119, 119, 119, 119, 131, 131, 131, 131, 143, 143, 143, 143, 170, 170, 170, 170, 199, 199, 199, 199, 222, 222, 222, 222, 255, 255, 255, 255, 301, 301, 301, 301, 335, 335, 335, 335, 416, 416, 416, 416, 497, 497, 497, 497, 536, 536, 536, 536, 684, 684, 684, 684, 719, 719, 719, 719, 1005, 1005, 1005, 1005]}, "dispersion_cm-1": {"(ζ, 0, 0)": {"ζ = 0": [0, 0, 0, 39, 70, 73, 75, 80, 91, 94, 94, 99, 101, 118, 127, 132, 134, 137, 140, 140, 143, 146, 146, 147, 155, 157, 160, 160, 177, 178, 186, 200, 200, 202, 205, 213, 217, 220, 260, 263, 265, 269, 272, 273, 287, 289, 368, 380, 381, 382, 405, 405, 416, 427, 494, 494, 521, 524, 540, 543, 630, 647, 689, 691, 698, 705, 757, 765, 1006, 1013, 1015, 1028], "ζ = 1/4*": [15, 21, 36, 42, 58, 73, 74, 88, 91, 94, 94, 101, 101, 109, 127, 130, 132, 133, 137, 140, 145, 146, 147, 149, 153, 154, 156, 157, 181, 182, 192, 200, 200, 202, 205, 214, 215, 220, 260, 262, 267, 269, 272, 273, 288, 289, 370, 380, 380, 381, 405, 405, 418, 425, 494, 494, 521, 524, 541, 543, 632, 644, 690, 691, 699, 704, 758, 764, 1006, 1011, 1019, 1027], "ζ = 1/2": [27, 27, 40, 40, 74, 74, 80, 80, 92, 92, 94, 94, 103, 103, 129, 129, 129, 129, 142, 142, 142, 142, 150, 150, 151, 151, 155, 155, 184, 184, 201, 201, 201, 201, 207, 207, 217, 217, 261, 261, 268, 268, 272, 272, 288, 288, 375, 375, 381, 381, 405, 405, 422, 422, 494, 494, 522, 522, 542, 542, 638, 638, 690, 690, 702, 702, 761, 761, 1008, 1008, 1023, 1023]}, "(0, ζ, 0)": {"ζ = 0": [0, 0, 0, 39, 70, 73, 75, 80, 91, 94, 97, 99, 101, 118, 126, 127, 134, 134, 137, 140, 140, 146, 146, 146, 147, 155, 157, 160, 174, 177, 178, 186, 200, 200, 202, 205, 213, 224, 260, 263, 265, 269, 272, 273, 287, 368, 379, 381, 382, 405, 405, 416, 427, 450, 494, 494, 521, 540, 543, 604, 630, 689, 691, 693, 698, 705, 757, 765, 995, 1006, 1013, 1028], "ζ = 1/4*": [33, 38, 67, 74, 76, 76, 78, 92, 92, 97, 98, 109, 116, 119, 124, 127, 129, 129, 141, 146, 148, 152, 158, 160, 167, 168, 172, 173, 176, 179, 190, 193, 200, 205, 208, 213, 214, 216, 255, 261, 262, 265, 286, 287, 353, 366, 380, 386, 392, 400, 417, 422, 437, 476, 492, 496, 517, 523, 584, 597, 603, 687, 688, 688, 696, 716, 752, 761, 995, 1002, 1008, 1020], "ζ = 1/2": [61, 61, 66, 66, 73, 73, 85, 85, 104, 104, 109, 109, 120, 120, 123, 123, 139, 139, 142, 142, 149, 149, 152, 152, 171, 171, 171, 171, 201, 201, 203, 203, 210, 210, 212, 212, 251, 251, 255, 255, 300, 300, 301, 301, 336, 336, 343, 343, 415, 415, 420, 420, 496, 496, 497, 497, 532, 532, 537, 537, 684, 684, 686, 686, 706, 706, 744, 744, 999, 999, 1006, 1006]}, "(0, 0, ζ)": {"ζ = 0": [0, 0, 0, 39, 70, 73, 75, 80, 91, 94, 94, 99, 101, 118, 126, 127, 134, 134, 137, 140, 141, 143, 146, 147, 155, 157, 160, 174, 177, 178, 186, 200, 200, 202, 205, 206, 213, 220, 260, 265, 265, 269, 272, 273, 287, 289, 368, 380, 381, 382, 405, 405, 419, 427, 494, 494, 521, 524, 540, 543, 604, 644, 689, 691, 698, 705, 765, 774, 995, 1013, 1028, 1041], "ζ = 1/4*": [30, 30, 47, 60, 72, 73, 82, 84, 87, 87, 89, 106, 106, 117, 119, 128, 131, 136, 136, 138, 141, 147, 150, 150, 156, 157, 159, 171, 172, 181, 185, 191, 192, 194, 206, 207, 222, 225, 261, 263, 265, 270, 270, 271, 288, 289, 370, 378, 380, 381, 405, 405, 419, 426, 494, 494, 521, 523, 541, 543, 609, 636, 690, 691, 701, 705, 767, 773, 1000, 1014, 1029, 1038], "ζ = 1/2": [52, 52, 59, 59, 69, 69, 80, 80, 101, 101, 106, 106, 111, 111, 120, 120, 130, 130, 136, 136, 137, 137, 151, 151, 162, 162, 169, 169, 176, 176, 183, 183, 184, 184, 208, 208, 229, 229, 261, 261, 268, 268, 268, 268, 288, 288, 373, 373, 381, 381, 405, 405, 422, 422, 494, 494, 522, 522, 542, 542, 620, 620, 690, 690, 705, 705, 770, 770, 1010, 1010, 1032, 1032]}}, "density_of_states": {"bin_width_cm-1": 100, "percent_of_modes": [14, 31, 15, 8, 9, 6, 7, 4, 0, 0, 5]}, "mean_frequency_cm-1": 329, "mean_frequency_by_element_cm-1": {"Sr": 108, "V": 372, "O": 442, "Cl": 165}, "debye_temperature_of_the_mean_frequency_K": 630, "widest_gap_cm-1": 221, "branch_groups": [{"branches": 68, "range_cm-1": [0, 774], "kinetic_energy_percent": {"O": 49, "Cl": 18, "Sr": 18, "V": 16}}, {"branches": 4, "range_cm-1": [995, 1041], "kinetic_energy_percent": {"O": 74, "V": 26}}], "zero_point_energy_meV_per_atom": 61.1, "vibrational_free_energy_meV_per_atom": {"50 K": 61, "100 K": 58, "200 K": 45, "298 K": 24, "600 K": -77, "1000 K": -267}, "vibrational_entropy_J_per_K_mol_atoms": {"50 K": 2.2, "100 K": 7.5, "200 K": 16.9, "298 K": 24.2, "600 K": 39.3, "1000 K": 51.5}, "isochoric_heat_capacity_J_per_K_mol_atoms": {"50 K": 4.7, "100 K": 10.6, "200 K": 16.6, "298 K": 19.7, "600 K": 23.1, "1000 K": 24.2}, "isochoric_specific_heat_at_298_K_J_per_g_K": 0.532, "mean_on_site_force_constant_N_per_m": {"Sr": 72, "V": 639, "O": 247, "Cl": 63}, "rms_displacement_along_one_axis_at_298_K_Å": {"Sr": 0.106, "V": 0.08, "O": 0.105, "Cl": 0.113}, "rms_displacement_along_one_axis_at_0_K_Å": {"Sr": 0.045, "V": 0.04, "O": 0.061, "Cl": 0.058}, "rms_displacement_by_axis_at_298_K_Å": {"Sr": {"a": 0.103, "b": 0.117, "c": 0.096}, "V": {"a": 0.088, "b": 0.068, "c": 0.084}, "O": {"a": 0.109, "b": 0.101, "c": 0.105}, "Cl": {"a": 0.106, "b": 0.1, "c": 0.131}}}, "ground_state": {"method": "r²SCAN", "program": "dft", "energy_above_hull_meV_per_atom": 0, "magnetic_order": "none"}, "notes_on_the_results": {"notes": ["The zone's boundary is listed only where a wave doubles the cell. The softest mode there has 42% of its kinetic energy on Sr, 20% on O, 20% on V and 17% on Cl, and moves the atoms mostly along b."]}, "run_times": {"this_property": ["r²SCAN single point (24 atoms, 96 k-points): 48 s on 4 vCPUs (AMD EPYC).", "r²SCAN single point, 92 runs: from 18 s (24 atoms, 96 k-points) to 63 s (48 atoms, 48 k-points) on 16 vCPUs (AMD EPYC), summing to 59 min.", "r²SCAN DFPT permittivity and Born charges with their ground state (24 atoms, 54 k-points, further k-points of its own for the field's response): 24 s on 16 vCPUs (AMD EPYC).", "phonopy, phonon spectrum and thermal properties from given force constants (24 atoms): 8 s on 4 vCPUs (Intel Xeon).", "phonopy, phonon density of states from given force constants (24 atoms): 2 s on 4 vCPUs (Intel Xeon).", "phonopy, phonon dispersion from given force constants (24 atoms): 1 s on 4 vCPUs (Intel Xeon).", "Together these used 16 vCPU-hours."]}}